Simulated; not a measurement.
{"formula": "TaVIr2", "space_group": "P4/mmm", "property": "Mössbauer parameters", "of": {"nucleus": "193Ir"}, "method": {"name": "r²SCAN", "program": "dft", "known_error": "These runs use the DFT code's usual PAW data, as the ground state did."}, "notes": ["The hyperfine field rests on the calculated magnetic order, leaves out its orbital and dipolar parts, which can be as large, and isn't given as a value. It has hardly been tested at this nucleus, and may be several times off.", "Spin–orbit coupling is left out, which can move the gradients at and beside Ta and Ir. In our tests it moved some heavy elements' by next to nothing, and Bi's in Bi₂Se₃ by over half.", "The gradients are those of the magnetic state, whose order, uneven filling of the orbitals or slight distortion can give a site a gradient or an asymmetry that the structure's symmetry forbids.", "A range runs over a site's atoms, which the magnetic state makes differ.", "The remaining notes are on the crystal's structure and ground state.", "r²SCAN can give a metal moments that are too large, or that the real one lacks, and can choose the wrong order."], "caution": "The crystal's structure or ground state is in some doubt; see the notes after the results.", "structure": {"cell": {"a": 2.828, "c": 7.383}, "sites": [["Ta", "1a", 0, 0, 0], ["V", "1b", 0, 0, 0.5], ["Ir", "2h", 0.5, 0.5, 0.271]], "relaxed_in": "r²SCAN", "starting_structure": "a calculated one from the Alexandria database"}, "values": {"sites": {"Ir": {"isomer_shift_mm_per_s": {"from": 1.02, "to": 1.14}, "quadrupole_splitting_mm_per_s": {"from": 0.29, "to": 0.63}, "Vzz_1e21_V_per_m2": {"from": 1.71, "to": 4.08}, "asymmetry": {"from": 0.01, "to": 0.75}, "Vzz_axis": "along c", "contact_hyperfine_field_T": null}}}, "ground_state": {"method": "r²SCAN", "program": "dft", "energy_above_hull_meV_per_atom": 36, "magnetic_order": "antiferromagnetic"}, "notes_on_the_results": {"notes": ["The parameters are for atoms at rest. Velocities are for the γ ray of 73 keV. The splitting has the sign of eQVzz, for the ground level's tabulated quadrupole moment Q of +751 mb (Stone, IAEA, INDC(NDS)-0833, 2021).", "At Ir, a coarser mesh of k-points changes the quadrupole splitting by 0.07 mm/s.", "At Ir the calculation gives a contact hyperfine field of size 0.0 to 18.7 T.", "By Löwdin's projections in the DFT code, Ir's d orbitals hold 7.93 electrons, and dxy + dx²−y² − (dxz + dyz)/2 − dz² is −0.02, with z along the axis of Vzz. These counts move charge from anions to cations, so they compare only between sites with like neighbours, and to about 0.03 electron. A positive imbalance makes Vzz more positive, but uneven p orbitals, which aren't counted, often outweigh it.", "The isomer shift is against Ir metal, from the density at the nucleus by a straight line that is fitted to the measured shifts of 7 sites. So few sites make the known error itself unsure, and five of them are complex ions, which we calculated in salts of our own choice.", "The remaining notes are on the crystal's structure and ground state.", "In its magnetic order, a distortion shifts atoms by up to 0.04 Å, which is averaged out in the structure that is given."]}, "run_times": {"this_property": ["r²SCAN single point with electric field gradients (16 atoms, 768 k-points, spin-polarised): 1.9 min on 16 vCPUs (Intel Xeon).", "r²SCAN single point with electric field gradients on a coarser k-mesh as a check (16 atoms, 390 k-points, spin-polarised): 94 s on 16 vCPUs (Intel Xeon).", "r²SCAN single point (16 atoms, 864 k-points, spin-polarised): 2.1 min on 16 vCPUs (AMD EPYC).", "Together these used 89 vCPU-minutes."]}}